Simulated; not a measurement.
{"material": "amorphous Si₄₁Te₅₉", "family": "selector and phase-change alloys", "design": {"base": "Te", "second": "Si", "second_percent": 41, "third": null, "third_percent": 0, "fourth": null, "fourth_percent": 0}, "nominal_atomic_percent": {"Si": 41.0, "Te": 59.0}, "method": "One cell of this glass, which learned potentials quenched from the melt and DFT then relaxed. One cell's values scatter about the glass's. The melts were cooled under a load, which was chosen to bring six trial glasses near their measured densities. So fast a quench leaves more disorder than a real glass has, and the composition may really crystallise or unmix. VASP then calculated the cells in r²SCAN+rVV10 at one k-point, without spin. A cell counts as relaxed if no force is over 0.15 eV/Å. A learned potential proposes how the ions follow a strain or a field, and directions in which it slides are pinned. That can leave one cell's modulus a fifth too high. The moduli are Voigt's averages, an upper bound. Neighbours are counted within 0.4 Å of the sum of their covalent radii but not across four-membered rings, and their means are over the atoms. The mean bond length averages each kind of bond's median. The formation energy is from the elements' crystals and molecules, whose runs had their own cutoff and k-meshes, with no correction. The electrons' responses are plain r²SCAN's. The spectrum is of independent electrons on a finer mesh, with the empty bands raised by HSE06's shift. Tauc's line is fitted where α is 100,000 to 400,000 per cm. The index is at 1550 nm, from that spectrum alone. The index leaves out the defects' absorption, below the Tauc gap or under 0.25 eV in r²SCAN. A nearly gapless cell's index can be a fifth from the others'.", "check_against_measurements": {"summary": "Against measurements on chalcogenide films and glasses, this method's mean error, and its root-mean-square error in a change, were: density 3% low and 4% (32 cases, and 1 with no value); Young's modulus 14% low and 20% (32 cases); index 7% high and 11% (18 cases); dielectric constant κ 4% high and 24% (8 cases, and 2 with no value); Tauc gap 22% low and 29% (27 cases). Over amorphous materials of all sorts, they were 1% high and 2% for 50 bond lengths, and 1% high and 13% for 53 coordination numbers. Between like materials the Tauc gap did no better than predicting no change. There were too few cases to judge dielectric constant κ. No formation energy or thermal conductivity was compared.", "properties": {"density": {"bar": "met", "least_change_taken_as_resolved": "10%"}, "Young's modulus": {"bar": "missed, with an error in a change of 20%, against a bar of 13% and 44% for predicting no change", "least_change_taken_as_resolved": "22%"}, "refractive index": {"bar": "missed, with an error in a change of 11%, against a bar of 3.5% and 22% for predicting no change", "least_change_taken_as_resolved": "13%"}, "mean bond length": {"bar": "missed, with an error in a change of 2.7% among films, against a bar of 2% and 22% for predicting no change", "least_change_taken_as_resolved": "4%"}, "mean coordination number": {"bar": "missed, with an error in a change of 13% (15% among films), against a bar of 10% and 69% for predicting no change", "least_change_taken_as_resolved": "17%"}}, "failed": {"Tauc gap, between like materials": "an error in a change of 29%, against a bar of 9% and 24% for predicting no change"}}, "atoms_in_the_cell": {"Si": 41, "Te": 59}, "density_g_per_cm3": 4.241, "youngs_modulus_gpa": 24.268, "mean_coordination": 2.82, "mean_bond_length_angstrom": 2.511, "formation_energy_ev_per_atom": 0.03, "bulk_modulus_gpa": 16.494, "shear_modulus_gpa": 9.67, "failures": [], "structure_from_the_learned_potential": {"cubic_cell_side_angstrom": 15.019, "positions_angstrom": {"Si": [[9.683, 10.284, 11.88], [11.66, 14.662, 8.381], [4.071, 8.386, 3.726], [7.508, 8.908, 4.868], [3.047, 9.736, 10.858], [3.092, 8.058, 12.567], [12.932, 0.654, 4.604], [1.313, 7.2, 1.454], [10.298, 13.886, 12.651], [9.375, 5.392, 11.923], [8.664, 0.648, 2.889], [9.957, 0.053, 0.965], [9.036, 0.474, 5.306], [11.591, 12.542, 14.116], [3.663, 13.459, 9.222], [3.587, 7.639, 1.483], [1.994, 1.759, 3.874], [11.509, 9.189, 5.746], [5.002, 13.337, 11.191], [1.005, 5.893, 14.54], [11.579, 6.937, 4.976], [9.968, 12.366, 10.86], [12.318, 4.643, 12.979], [14.399, 7.406, 6.934], [4.815, 1.778, 9.99], [2.086, 11.667, 11.863], [6.774, 2.668, 6.598], [3.215, 2.459, 13.882], [6.414, 7.464, 6.36], [6.442, 11.472, 10.841], [11.332, 0.765, 11.72], [10.957, 2.642, 13.066], [9.789, 3.715, 4.231], [0.353, 7.986, 4.854], [3.161, 4.829, 14.189], [9.488, 5.986, 4.832], [1.292, 14.533, 3.785], [4.703, 0.3, 2.193], [4.983, 10.154, 9.54], [14.634, 0.802, 6.267], [13.832, 8.746, 3.263]], "Te": [[8.098, 12.381, 9.195], [11.2, 14.074, 5.809], [0.92, 2.967, 1.941], [3.036, 13.358, 2.404], [1.262, 1.21, 14.88], [8.296, 7.322, 3.072], [6.974, 15.002, 6.609], [4.0, 9.308, 14.606], [0.086, 9.4, 1.238], [5.282, 1.366, 14.937], [10.783, 6.489, 13.678], [12.6, 10.747, 4.096], [9.532, 2.667, 6.525], [5.101, 7.848, 8.514], [1.167, 9.528, 9.172], [12.186, 2.93, 3.688], [4.568, 11.742, 7.624], [11.842, 1.578, 0.196], [2.243, 9.668, 4.954], [3.715, 0.644, 8.017], [5.764, 10.309, 3.72], [4.457, 1.999, 4.038], [10.889, 12.797, 1.506], [13.818, 0.32, 11.592], [4.725, 6.242, 4.956], [6.229, 3.626, 9.052], [6.444, 0.361, 11.229], [4.62, 5.347, 1.18], [12.948, 5.426, 6.486], [14.005, 14.348, 2.705], [13.325, 5.187, 10.749], [8.38, 6.059, 7.126], [12.267, 6.905, 2.572], [7.592, 6.949, 11.14], [8.507, 3.245, 12.958], [13.925, 4.524, 14.896], [9.216, 10.249, 6.178], [1.26, 12.944, 9.83], [13.486, 1.424, 8.415], [12.893, 9.235, 7.873], [14.943, 10.927, 12.917], [14.026, 13.456, 13.86], [0.944, 13.675, 6.157], [8.349, 14.656, 14.068], [10.753, 4.717, 9.855], [2.712, 2.077, 11.415], [6.8, 13.961, 2.599], [12.09, 12.4, 9.422], [7.439, 10.631, 12.997], [1.127, 5.897, 3.636], [11.451, 10.042, 13.699], [7.99, 3.075, 2.603], [3.583, 13.121, 13.272], [9.846, 0.834, 9.597], [0.986, 2.87, 5.897], [9.647, 8.483, 10.117], [4.127, 5.813, 12.02], [0.59, 7.519, 12.641], [1.145, 6.768, 8.57]]}}, "structure_relaxed_by_dft": {"cubic_cell_side_angstrom": 15.034, "positions_angstrom": {"Si": [[9.771, 10.342, 11.951], [11.846, 14.732, 8.479], [4.073, 8.309, 3.719], [7.518, 8.885, 4.864], [3.113, 9.713, 10.879], [3.135, 8.063, 12.606], [12.96, 0.55, 4.539], [1.339, 7.147, 1.419], [10.469, 13.95, 12.693], [9.099, 5.496, 12.166], [8.666, 0.634, 2.882], [9.985, 0.137, 0.954], [9.085, 0.439, 5.302], [11.743, 12.562, 14.164], [3.671, 13.482, 9.243], [3.604, 7.593, 1.474], [1.946, 1.706, 3.735], [11.491, 9.168, 5.731], [5.052, 13.335, 11.171], [1.03, 5.831, 14.52], [11.577, 6.898, 5.006], [10.058, 12.422, 10.942], [12.219, 4.646, 12.979], [14.4, 7.414, 6.926], [4.87, 1.788, 9.992], [2.121, 11.64, 11.849], [6.785, 2.721, 6.593], [3.243, 2.456, 13.879], [6.442, 7.426, 6.344], [6.521, 11.491, 10.822], [11.374, 0.871, 11.746], [10.779, 2.704, 13.029], [9.809, 3.664, 4.232], [0.334, 7.958, 4.838], [3.186, 4.805, 14.194], [9.496, 5.946, 4.807], [1.266, 14.5, 3.6], [4.708, 0.239, 2.111], [5.06, 10.124, 9.567], [14.644, 0.672, 6.179], [13.841, 8.702, 3.243]], "Te": [[8.214, 12.474, 9.24], [11.256, 14.072, 5.876], [0.8, 2.956, 1.864], [2.989, 13.368, 2.135], [1.184, 1.305, 14.739], [8.336, 7.328, 3.059], [6.961, 0.002, 6.523], [4.068, 9.295, 14.667], [0.091, 9.346, 1.213], [5.308, 1.328, 14.897], [10.628, 6.441, 13.899], [12.513, 10.678, 3.994], [9.548, 2.639, 6.541], [4.964, 7.904, 8.333], [1.211, 9.518, 9.206], [12.191, 2.863, 3.678], [4.584, 11.739, 7.666], [11.775, 1.729, 0.188], [2.265, 9.585, 4.972], [3.74, 0.652, 8.026], [5.736, 10.27, 3.754], [4.413, 1.848, 4.017], [10.816, 12.856, 1.49], [13.732, 1.458, 11.786], [4.772, 6.167, 4.939], [6.257, 3.662, 9.074], [6.503, 0.337, 11.195], [4.65, 5.304, 1.166], [12.898, 5.437, 6.587], [13.959, 14.289, 2.565], [12.992, 5.535, 10.746], [8.4, 6.02, 7.114], [12.286, 6.823, 2.61], [7.44, 7.168, 11.291], [8.274, 3.318, 13.128], [13.828, 4.763, 14.954], [9.197, 10.199, 6.252], [1.276, 13.01, 9.89], [13.926, 1.14, 8.549], [12.925, 9.302, 7.827], [0.02, 10.821, 12.973], [14.2, 13.238, 14.079], [1.015, 13.604, 5.943], [8.453, 14.752, 14.018], [10.484, 4.559, 10.186], [2.77, 2.104, 11.403], [6.825, 13.941, 2.537], [12.258, 12.522, 9.636], [7.528, 10.817, 13.028], [1.088, 5.872, 3.619], [11.498, 10.042, 13.783], [7.923, 3.041, 2.682], [3.65, 13.073, 13.251], [9.952, 0.883, 9.563], [0.971, 2.756, 5.794], [9.593, 8.52, 10.215], [4.206, 5.825, 12.063], [0.66, 7.445, 12.626], [1.113, 6.763, 8.593]]}}, "run_times": ["melt and quench on a learned NEP in LAMMPS, and an anneal on PET-MAD-S 1.6, 6 runs (100 atoms): 1,072 to 1,658 s each on 4 vCPUs (AMD EPYC).", "r²SCAN+rVV10 relaxation in VASP, 6 runs (100 atoms): 478 to 1,079 s each on 16 vCPUs (AMD EPYC, Intel Xeon).", "r²SCAN response to a field in VASP, 4 runs (100 atoms): 1,056 to 3,291 s each on 16 vCPUs (AMD EPYC, Intel Xeon).", "r²SCAN+rVV10 force constants in VASP, 4 runs (100 atoms): 645 to 899 s each on 16 vCPUs (AMD EPYC, Intel Xeon).", "r²SCAN+rVV10 elastic constants in VASP, 6 runs (100 atoms): 870 to 4,505 s each on 16 vCPUs (AMD EPYC, Intel Xeon).", "HSE06 levels in VASP, 4 runs (100 atoms): 156 to 203 s each on 16 vCPUs (AMD EPYC, Intel Xeon).", "r²SCAN optical spectrum in VASP, 4 runs (100 atoms): 516 to 757 s each on 16 vCPUs (AMD EPYC, Intel Xeon)."]}